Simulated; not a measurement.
{"formula": "Tl3AsO4", "space_group": "P6_3", "property": "Pockels effect", "method": {"name": "r²SCAN perturbation theory for χ⁽²⁾, the Raman tensors, the Born charges and the vibrations at Γ, in a clamped cell at 0 K and at low optical frequency", "program": "The DFT code, with our own scripts for combining those by Veithen, Gonze and Ghosez's formula", "known_error": "In our tests on ten bulk crystals with gaps over 1.5 eV in r²SCAN, a main entry was typically 16% from the measured one and 0.6 to 1.3 times it, but three or four times off against films of AlN and GaN, and other entries were rougher."}, "notes": ["r is in Voigt's notation, with x along a and z along c. Symmetry gives the entries that aren't listed, and all change sign in the inverted crystal.", "Each largest value is over all polarisations of the light and directions of the field. The field's sense, which isn't given, is the one that makes r positive, and its parts' signs follow that.", "A field E changes the refractive index n by −n³rE/2.", "The tests that give the known error had no compound of Tl.", "The values leave out spin–orbit coupling.", "The remaining notes are on the crystal's structure and ground state.", "The gap in r²SCAN is typically 20 to 30% too narrow, by our tests."], "values": {"largest_r_pm_per_V": 8.5, "largest_n3r_pm_per_V": 77.9, "largest_n3r_over_the_permittivity_along_the_field_pm_per_V": 4.61, "of_the_largest_r": {"light_polarised": "along c", "field": "along c", "electrons_part_pm_per_V": 2.08, "ions_part_pm_per_V": 6.43, "clamped_permittivity_along_the_field": 16.9, "vibrations_that_give_most": [{"frequency_cm-1": 35, "part_pm_per_V": 3.71, "kinetic_energy": "81% on Tl and 14% on O"}, {"frequency_cm-1": 81, "part_pm_per_V": 2.58, "kinetic_energy": "70% on Tl and 21% on O"}, {"frequency_cm-1": 97, "part_pm_per_V": -1.33, "kinetic_energy": "63% on Tl, 24% on O and 13% on As"}]}, "r_pm_per_V": {"r33": 8.5, "r51": -1.52, "r41": -0.3, "r13": -0.23}, "electrons_parts_pm_per_V": {"r33": 2.08, "r51": -0.45, "r41": 0.0, "r13": -0.47}, "ions_parts_pm_per_V": {"r33": 6.43, "r51": -1.08, "r41": -0.3, "r13": 0.24}, "refractive_indices_for_light_polarised": {"across c": 2.046, "along c": 2.093}}, "structure": {"cell": {"a": 8.737, "c": 5.206}, "sites": [["Tl", "6c", 0.089, 0.3623, 0], ["As", "2b", "1/3", "2/3", 0.4849], ["O", "2b", "1/3", "2/3", 0.1552], ["O", "6c", 0.1249, 0.5253, 0.5853]], "relaxed_in": "r²SCAN", "starting_structure": "a calculated one from the Materials Project"}, "ground_state": {"method": "r²SCAN", "program": "dft", "energy_above_hull_meV_per_atom": 0, "magnetic_order": "none"}, "notes_on_the_results": {"notes": ["The electrons' response keeps r²SCAN's own gap, which is about 2.9 eV on its k-mesh, though a mesh can miss the band edges. The cell is clamped, as above its acoustic resonances, so the part that a piezoelectric strain adds is left out.", "An assumed error of 0.06 eV/Å² in the force constants could change the largest r by about 0.86 pm/V.", "The product n³r is largest for about the same light and field as r.", "The ratio of n³r to the clamped permittivity along the field is largest for about the same light and field as r."]}, "run_times": {"this_property": ["r²SCAN DFPT Raman tensors and χ⁽²⁾ with their ground state (16 atoms, 12 k-points, 45-point k-mesh for the density and further k-points of its own for the field's response): 65 s on 16 vCPUs (AMD EPYC).", "r²SCAN DFPT Γ-point phonons, permittivity and Born charges with their ground state (16 atoms, 45 k-points, further k-points of its own for the field's response): 57 s on 16 vCPUs (AMD EPYC).", "Together these used 33 vCPU-minutes."]}}